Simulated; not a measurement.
{"formula": "Li2Cu2TeO6", "space_group": "C2/m", "property": "orbital make-up of the electronic states", "method": {"name": "r²SCAN+U (U = 3 eV on Cu), with Löwdin's projections of the states", "program": "our DFT code", "known_error": "In our tests on eleven compounds of Cr to Ni, VASP's U, which acts on other orbitals than our DFT code's, gave the d states 1 to 9 points more of the valence edge, in one made the lowest empty state another band's, and moved the d states' centre up by up to 0.4 eV and the anion's p down by up to 0.6 in the five where those were compared, while another choice of orbitals often changes a share by 10 to 60% of itself."}, "notes": ["Our DFT code projects the states on free atoms' orbitals, made orthogonal by Löwdin's method, and our own script averages over energy, so counts and shares are approximate.", "A shell's centre is the mean energy of the middle 80% of its filled states, over all its element's atoms, and its marks are the means around their 10% and 90% points. Its count includes its share of the bonds, so a formally empty shell has one too.", "What a shell has below the lowest energy that is counted, as in the 2s bands of N, O and F, is left out, so its count can be short.", "Energies are from the valence-band top, and states are counted down to −12 eV, or −17 for Te 5s. A shell may have gaps between its marks, so its centre is a mean and needn't be a level. Weight in a distant band can pull a mark far out, and the centre too.", "The U lowers the filled states of the shell that it acts on and raises the empty ones, so these figures depend on its size.", "The shares of the highest filled and the lowest empty state are means over any states that are degenerate with them. Those within 0.3 eV can differ, since a flatter band nearby can outweigh that state.", "The rest of the states lies in shells that aren't named, such as most elements' outer s, or in no orbital, as between the atoms. Most metals' empty p shells aren't projected on, so their neighbours' counts and shares take in part of that weight.", "These states are calculated without spin–orbit coupling, which would split Te 5p.", "The remaining notes are on the crystal's structure and ground state.", "In our tests on ten oxides and oxychlorides of divalent Cu, the gap in r²SCAN with a U missed measured ones by 0.4 eV on average, and was from 1.0 too narrow to 0.4 too wide.", "r²SCAN+U can choose the wrong magnetic order, or give one to a crystal that really has none."], "caution": "The crystal's structure or ground state is in some doubt; see the notes after the results.", "structure": {"cell": {"a": 5.658, "b": 8.601, "c": 5.343, "beta": 115.42}, "sites": [["Li", "4g", 0, 0.1987, 0], ["Cu", "4h", 0, 0.3365, 0.5], ["Te", "2c", 0, 0, 0.5], ["O", "4i", 0.2366, 0, 0.3179], ["O", "8j", 0.1956, 0.1656, 0.7438]], "relaxed_in": "r²SCAN+U (U = 3 eV on Cu)", "starting_structure": "a calculated one from the Materials Project"}, "values": {"filled_shells": {"Cu 3d": {"electrons_per_atom": 9.2, "centre_eV": -3.25, "lower_mark_eV": -5.4, "upper_mark_eV": -1.2}, "Te 5s": {"electrons_per_atom": 0.7, "centre_eV": -9.68, "lower_mark_eV": -9.9, "upper_mark_eV": -7.9}, "Te 5p": {"electrons_per_atom": 1.3, "centre_eV": -5.71, "lower_mark_eV": -6.5, "upper_mark_eV": -3.1}, "O 2p": {"electrons_per_atom": 5.1, "centre_eV": -2.89, "lower_mark_eV": -5.9, "upper_mark_eV": -0.7}}, "shares_within_0.3_eV_of_the_valence_band_top_percent": {"O 2p": 75, "Cu 3d": 22, "Te 5p": 1, "the rest": 2}, "shares_within_0.3_eV_of_the_conduction_band_bottom_percent": {"Cu 3d": 63, "O 2p": 31, "Te 5p": 1, "the rest": 4}, "shares_of_the_highest_filled_state_percent": {"O 2p": 78, "Cu 3d": 20, "the rest": 2}, "shares_of_the_lowest_empty_state_percent": {"Cu 3d": 64, "O 2p": 28, "Te 5p": 2, "the rest": 5}}, "ground_state": {"method": "r²SCAN+U", "program": "our DFT code", "energy_above_hull_meV_per_atom": 0, "magnetic_order": "antiferromagnetic"}, "notes_on_the_results": {"notes": ["The remaining notes are on the crystal's structure and ground state.", "The electrons with a U may settle in several states, and this is the lowest that a search found in this cell."]}, "run_times": {"this_property": ["Our DFT code, r²SCAN+U single point with density of states (22 atoms, 75 k-points, 847-point k-mesh for the density of states, spin-polarised): 1.7 min on 16 vCPUs (AMD EPYC)."]}}